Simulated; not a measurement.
{"formula": "Ti4O", "space_group": "Pmmm", "property": "Bader charges", "method": {"name": "r²SCAN, with Bader's analysis of the density", "program": "our DFT code", "known_error": "In our tests on over 100 crystals, our DFT code's and VASP's mean charges of an element differed by 0.01 e in the median, and by about 0.3 e at most, in perchlorates, where our DFT code's match a calculation with all the electrons."}, "notes": ["Sites are numbered by element in the order of the structure's list, and are given only where an element's atoms differ by 0.05 e or more.", "A Bader charge is not an oxidation state: in a salt it's usually smaller, and in an alloy it also counts how the atoms share the space.", "Our own script averages the atoms' charges, and gives any maximum of the density on a bond between two like atoms of a non-metal or metalloid to those atoms.", "Electrons between the atoms, as in an electride, count as an atom's unless the density has a maximum there."], "structure": {"cell": {"a": 4.453, "b": 5.782, "c": 8.222}, "sites": [["Ti", "1a", 0, 0, 0], ["Ti", "1d", 0.5, 0, 0.5], ["Ti", "1e", 0, 0.5, 0], ["Ti", "1h", 0.5, 0.5, 0.5], ["Ti", "4u", 0, 0.2522, 0.3269], ["Ti", "4v", 0.5, 0.2507, 0.175], ["O", "1b", 0.5, 0, 0], ["O", "1c", 0, 0, 0.5], ["O", "1f", 0.5, 0.5, 0]], "relaxed_in": "r²SCAN", "starting_structure": "a calculated one from the Open Quantum Materials Database"}, "values": {"mean_charges_e": {"Ti": 0.37, "O": -1.49}, "charges_of_unlike_sites_e": {"Ti1": 0.85, "Ti2": 0.81, "Ti3": 0.79, "Ti4": 0.7, "Ti5": 0.01, "Ti6": 0.32}, "mean_basin_volumes_Å3": {"Ti": 15.2, "O": 9.8}}, "ground_state": {"method": "r²SCAN", "program": "our DFT code", "energy_above_hull_meV_per_atom": 16, "magnetic_order": "none"}, "notes_on_the_results": {"notes": ["The remaining notes are on the crystal's structure and ground state.", "Another structure of this formula, one built by analogy with a form of Zr₄O, in space group R-3, lies 9 meV per atom below the crystal."]}, "run_times": {"this_property": ["Our DFT code, r²SCAN single point with Bader charges (15 atoms, 420 k-points): 27 s on 16 vCPUs (AMD EPYC)."]}}